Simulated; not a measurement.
{"formula": "GaSnBr3", "space_group": "R3c", "property": "Bader charges", "method": {"name": "r²SCAN+rVV10, with Bader's analysis of the density", "program": "our DFT code", "known_error": "In our tests on over 100 crystals, our DFT code's and VASP's mean charges of an element differed by 0.01 e in the median, and by about 0.3 e at most, in perchlorates, where our DFT code's match a calculation with all the electrons."}, "notes": ["A Bader charge is not an oxidation state: in a salt it's usually smaller, and in an alloy it also counts how the atoms share the space.", "Our own script averages the atoms' charges, and gives any maximum of the density on a bond between two like atoms of a non-metal or metalloid to those atoms.", "The values leave out spin–orbit coupling.", "The remaining notes are on the crystal's structure and ground state.", "The gap of a halide in r²SCAN+rVV10 is typically 25 to 35% too narrow, by our tests."], "caution": "The crystal's structure or ground state is in some doubt; see the notes after the results.", "values": {"mean_charges_e": {"Ga": 0.68, "Sn": 1.18, "Br": -0.62}, "mean_basin_volumes_Å3": {"Ga": 27.2, "Sn": 27.3, "Br": 37.0}}, "structure": {"cell": {"a": 8.362, "c": 16.401}, "sites": [["Ga", "6a", 0, 0, 0], ["Sn", "6a", 0, 0, 0.2332], ["Br", "18b", 0.0791, 0.4037, 0.2934]], "relaxed_in": "r²SCAN+rVV10", "starting_structure": "a calculated one from the Alexandria database"}, "ground_state": {"method": "r²SCAN+rVV10", "program": "our DFT code", "energy_above_hull_meV_per_atom": 101, "magnetic_order": "none"}, "notes_on_the_results": {"notes": ["The remaining notes are on the crystal's structure and ground state.", "The crystal's relaxation moved far from the starting structure.", "Learned potentials relaxed some other structures of this formula and put them higher, and DFT didn't calculate them, so one may still be lower."]}, "run_times": {"this_property": ["Our DFT code, r²SCAN+rVV10 single point with Bader charges (10 atoms, 5×5×5 k-mesh): 41 s on 4 vCPUs (Intel Xeon)."]}}